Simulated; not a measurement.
{"formula": "CdRh2O4", "space_group": "Fd-3m", "property": "effective masses", "method": {"name": "r²SCAN without spin–orbit coupling or phonons, as the bare bands' conductivity masses, averaged over each edge's carriers at 300 K", "program": "The DFT code and BoltzTraP2 26.3.1"}, "notes": ["The distance to the next band is the least at one k-point, among the states within 0.1 eV of the edge.", "Coordinates of k are in the reciprocal axes of the conventional cell.", "The remaining notes are on the crystal's structure and ground state.", "The gap of an oxide of Zn, Cd, In or tetravalent Sn in r²SCAN is often half the real one."], "caution": "Some of these results are doubtful; see the notes after them.", "structure": {"origin_choice": 2, "cell": {"a": 8.795}, "sites": [["Cd", "8a", 0.125, 0.125, 0.125], ["Rh", "16d", 0.5, 0.5, 0.5], ["O", "32e", 0.2679, 0.2679, 0.2679]], "relaxed_in": "r²SCAN", "starting_structure": "a measured one from the Crystallography Open Database"}, "values": {"electron_mass_mₑ": 0.59, "electron_density_of_states_mass_mₑ": 1.9, "effective_density_of_conduction_states_at_300_K_per_cm3": 6.5e+19, "conduction_bottom_at": "near k = (0.9, 0, 0)", "distance_to_the_next_conduction_band_eV": 0.0, "hole_mass_mₑ": 3.4, "hole_density_of_states_mass_mₑ": 10, "effective_density_of_valence_states_at_300_K_per_cm3": 8.5e+20, "valence_top_at": "near k = (0.9, 0, 0)", "distance_to_the_next_valence_band_eV": 0.0}, "ground_state": {"method": "r²SCAN", "program": "dft", "energy_above_hull_meV_per_atom": 0, "magnetic_order": "none"}, "notes_on_the_results": {"notes": ["Two bands meet at the valence top.", "The gap of these bands, 1.26 eV, is well under HSE06's with spin–orbit coupling, 2.75, but HSE06 can overstate the gaps of such compounds, so either may be the nearer."], "on_the_method": {"known_error": "We have no test on bands as narrow as its holes', whose masses depend strongly on the functional, and whose real carriers often hop as small polarons."}}, "run_times": {"this_property": ["r²SCAN single point with band energies, 3 runs (14 atoms, 4×4×4 k-mesh): from 4 s (bands at 1 k-point) to 16 s (bands at 82 k-points) on 4 vCPUs (AMD EPYC), summing to 28 s.", "r²SCAN single point with band energies, 4 runs (14 atoms, 4×4×4 k-mesh): from 7 s (bands at 105 k-points) to 14 s (bands at 320 k-points) on 16 vCPUs (AMD EPYC), summing to 39 s.", "BoltzTraP2, band interpolation and Boltzmann transport (14 atoms, 8 bands, 332 irreducible k-points): 18 s on 4 vCPUs (AMD EPYC).", "Together these used 13 vCPU-minutes."]}}